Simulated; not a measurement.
{"formula": "AgCuCrF6", "space_group": "C2/c", "property": "relaxed structure and formation energy", "method": {"name": "r²SCAN+U (U = 3 eV on Cu and 1 eV on Cr)", "program": "dft", "known_error": "On oxides, oxysalts and halides of mono- and divalent Cu in our tests, each left out of the fit of its elements' energies, it missed measured formation enthalpies by 0.02 eV per atom on average. Its competing phases and elements may have used one too. Put on one zero, their energies agreed within 0.13 meV per atom in nine of ten, but about one magnetic run in fifty ended in another state."}, "notes": ["A learned potential took the relaxation's first steps, and DFT finished it. No distortion of lower symmetry was looked for, except any that an order of spins or orbitals brings, so the crystal may be unstable against one.", "The hull is built from a list of measured and predicted phases of these elements, in the same method. Most of those were relaxed by a learned potential and then loosely by DFT, which in a few left the potential's cell as it was.", "The energies of the metals with a U, and of O₂, F₂ and Cl₂, each have a shift that is fitted to measured formation enthalpies.", "In our tests on fluorides of Cr and Co, the method favoured the metal's higher valence by about 0.2 eV per metal atom, which bears on the energy above the hull.", "A label such as F1 counts that element's sites, in the structure's order.", "The formation energy is relative to fcc Ag, Cu's fitted energy, Cr's fitted energy and F₂'s fitted energy.", "Our list of phases has no other structure of this formula, so none was compared.", "Its gap is called direct or indirect in the zone of the magnetic cell, which is twice as large as the crystal's primitive cell and folds its bands.", "In our tests on five chlorides and bromides, the gap in r²SCAN with a U was up to 1.5 eV too narrow. We have tested no fluoride, whose gap may be several eV too narrow.", "r²SCAN+U can choose the wrong magnetic order, or give one to a crystal that really has none.", "Where Cu is beyond divalent, the gap and the moments can be false: r²SCAN with a U gave both to LaCuO₃, whose films are paramagnetic metals (Wang et al., arXiv:2504.07369, 2025).", "With a U, an order of the d orbitals can distort a crystal far more than it really does."], "caution": "Some of these results are doubtful; see the notes after them.", "structure": {"cell": {"a": 5.166, "b": 9.226, "c": 10.294, "beta": 90.63}, "sites": [["Ag", "4a", 0, 0, 0], ["Cu", "4e", 0, 0.3299, 0.25], ["Cr", "4e", 0, 0.6645, 0.25], ["F", "8f", 0.1407, 0.4881, 0.6494], ["F", "8f", 0.185, 0.1868, 0.6528], ["F", "8f", 0.2, 0.1777, 0.1407]], "relaxed_in": "r²SCAN+U (U = 3 eV on Cu and 1 eV on Cr)", "before_relaxation": {"source": "a calculated one from the Alexandria database", "space_group": "P-31c", "cell": {"a": 5.355, "c": 10.213}, "sites": [["Ag", "2b", 0, 0, 0], ["Cu", "2c", "1/3", "2/3", 0.25], ["Cr", "2d", "2/3", "1/3", 0.25], ["F", "12i", 0.0163, 0.3724, 0.6453]]}}, "values": {"formation_energy_eV_per_atom": -2.223, "energy_above_hull_meV_per_atom": 32, "band_gap_eV": 1.31, "gap_is_direct": false, "least_direct_gap_eV": 1.36, "density_g_per_cm3": 4.57, "volume_Å3_per_atom": 13.63, "magnetic_order": "antiferromagnetic", "kind_of_order_is_decided_in_this_method": true, "net_moment_μB_per_formula_unit": 0.0, "dimensions_of_bonding": 3, "is_polar": false, "nearest_neighbours_Å": {"Cr–F": 1.9, "Cu–F": 1.91, "Ag–F": 2.41}, "neighbours": {"Ag": "6 F (2 at 2.41, 2 at 2.43 and 2 at 2.51 Å) [AgF₆ octahedron, angles 85 to 95°]", "Cu": "6 F (2 at 1.91, 2 at 2.08 and 2 at 2.11 Å) [CuF₆ octahedron, uneven bonds, angles 74 to 96°]", "Cr": "6 F (2 at 1.90, 2 at 1.91 and 2 at 1.95 Å) [CrF₆ octahedron, angles 82 to 93°]", "F1": "1 Cr at 1.90 Å, 1 Cu at 2.11 Å (Cr–F–Cu 101°) and 1 Ag at 2.43 Å", "F2": "1 Cu at 1.91 Å, 1 Cr at 1.95 Å (Cu–F–Cr 102°) and 1 Ag at 2.51 Å", "F3": "1 Cr at 1.91 Å, 1 Cu at 2.08 Å (Cr–F–Cu 97°) and 1 Ag at 2.41 Å"}, "shortest_distances_of_other_pairs_Å": {"Cu–Cr": 3.0, "Ag–Cr": 3.93, "Ag–Cu": 3.95}, "lowest_mixture_of_other_formulas": [{"formula": "Ag2CrF5", "space_group": "C2/c", "share_of_atoms": 0.444, "formation_energy_eV_per_atom": -2.145, "structure_is_from": "Alexandria"}, {"formula": "CuF2", "space_group": "P2_1/c", "share_of_atoms": 0.333, "formation_energy_eV_per_atom": -1.878, "structure_is_from": "the Materials Project"}, {"formula": "CrF3", "space_group": "R-3c", "share_of_atoms": 0.222, "formation_energy_eV_per_atom": -3.044, "structure_is_from": "the Materials Project"}], "energy_above_that_mixture_meV_per_atom": 32}, "notes_on_the_results": {"notes": ["The crystal's relaxation began in space group P-31c with 18 atoms in the primitive cell, and didn't keep that symmetry.", "Occupations of the d shells' natural orbitals, out of 1 for each spin, with U = 1 eV on Cr and 3 eV on Cu: Cu, majority 1.00 × 3, 0.99 × 2 and minority 1.00 × 3, 0.99, 0.20; Cr, majority 0.97 × 3, 0.25, 0.24 and minority 0.20, 0.19, 0.09 × 2, 0.08.", "The electrons with a U may settle in several states, and this is the lowest that a search found in this cell. The orbitals with a U have less symmetry than the starting structure, and the atoms were free to follow."]}, "run_times": {"relaxation_and_ground_state": ["The learned potential PET-OMat, first guess at the structure, which DFT may not use (18 atoms): 13 s on 4 vCPUs (AMD EPYC).", "r²SCAN+U single point (18 atoms, 48 k-points, spin-polarised): 30 s on 4 vCPUs (AMD EPYC).", "r²SCAN+U search for the lowest filling of the orbitals, 3 runs (spin-polarised, light settings): from 28 s (36 atoms, 6 k-points) to 4.2 min (18 atoms, 12 k-points) on 4 vCPUs (AMD EPYC), summing to 7.0 min.", "r²SCAN+U single point, 16 runs: from 18 s (18 atoms, 48 k-points, spin-polarised, light settings) to 52 s (18 atoms, 48 k-points, spin-polarised) on 4 vCPUs (AMD EPYC), summing to 8.2 min.", "r²SCAN+U single point, 18 runs (spin-polarised): from 17 s (18 atoms, 72 k-points, light settings) to 45 s (36 atoms, 80 k-points) on 16 vCPUs (AMD EPYC), summing to 7.5 min.", "r²SCAN+U relaxation, 5 runs (spin-polarised): from 24 s (18 atoms, 75 k-points, 7 steps) to 45 s (18 atoms, 108 k-points, 6 steps) on 16 vCPUs (AMD EPYC), summing to 3.0 min.", "r²SCAN+U single point with band energies, 2 runs (36 atoms, 80 k-points, spin-polarised): 55 s (bands at 10 k-points) and 72 s (bands at 55 k-points) on 16 vCPUs (AMD EPYC).", "Together these used 4.4 vCPU-hours."]}}